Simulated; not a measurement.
{"step": "COOH* → CO* + OH*", "face": "CoSi(100)", "about": "Part of a network of reactions for the thermal atomic layer deposition of CoSi on itself. The slab was cut from the crystal at rev-vdW-DF2's lattice (a = 4.419 Å), and is 7.5 Å thick, with its lowest 50% of atoms held and Co and Si outermost. In rev-vdW-DF2 it had the lowest surface energy, by only 1 to 3%, of 29 endings of 6 low-index faces that aren't polar, each in its smallest cell, at chemical potentials midway between those of the film's equilibria with its two neighbouring solids. In rev-vdW-DF2's tests of this slab with Cl, CO and an adatom, a finer k-mesh than the energies' moved an energy of adsorption by up to 0.008 eV (0.5%), a wider cell (where the site was the same) by 0.005 eV (0.3%), and more held layers by 0.01 eV (0.7%), where the percentages are of those energies' mean size. The clean slab has no moment in rev-vdW-DF2, but r²SCAN+rVV10 has a magnetic state that is 20 meV an atom lower, which isn't used.", "method": "Plane-wave PAW DFT in our DFT code. rev-vdW-DF2 made the structures and vibrations, from starts that learned potentials proposed, and r²SCAN+rVV10, optB88-vdW and RPBE are single points on those structures. optB88-vdW is close kin to rev-vdW-DF2, so their agreement shows little, and RPBE has no dispersion, so it binds large fragments too weakly. A star marks what is adsorbed. Each fragment is alone in its cell on a clean face, where a film that grows is crowded and rough. Energies are electronic, with no zero-point energy unless they say so. The slab is Co48Si48, with its lowest 48 atoms held, in a cell of 1.17 nm² by 25 Å, with a dipole correction. Its k-mesh is 2×2 shifted for structures and 3×3 for energies, which are extrapolated from a Gaussian smearing of 0.2 eV. Each energy had a search for lower electronic states. rev-vdW-DF2's also tested for a magnet, and the other methods have spin only where it found one. Wavenumbers are with the slab held still, so by the reduced mass the stretch of a bond to one of its atoms is too low, by up to about half where that atom is much the lighter. Reactants and products are each at their lowest found, and apart, from runs that aren't among those timed here. Atoms count as bonded within 1.22 times the sum of their covalent radii plus 0.1 Å, and hollows of different stacking aren't told apart.", "search": "The learned potential PET-MAD began 18 scans and 40 guesses with the bonds half made, and refined the lowest, which it also tried at 24 other places. Another learned potential climbed from 32 copies of the lowest tops. DFT tried 3 of the lowest paths, and a lower one may exist. Moves between sites and conformers are taken to be faster than the step. One calculator jumped between all these structures, which is the likely cause of any warning on its trajectory's energy.", "known_errors": ["Against 15 barriers of small molecules on Ru, Rh, Ir and NiAl, derived from measurements (three are those of functionals that match molecular beams, one of them RPBE), the mean absolute error was 0.41 eV (46% of the mean size) in rev-vdW-DF2, 0.50 (55%) in r²SCAN+rVV10, 0.35 (39%) in optB88-vdW and 0.16 (18%) in RPBE. On average rev-vdW-DF2 put the 7 from the gas 0.56 eV (77%) too low, the 5 splittings on the surface 0.29 eV (31%) too low and the 3 recombinations 0.28 eV (22%) too high. In rev-vdW-DF2, 29 differences between them of over 0.2 eV (0.87 on average) were 58% off, and 86% had the right sign. So rev-vdW-DF2 missed our pass mark (0.2 eV and 25%, with differences under 50% off and 85% right in sign). RPBE met it. Trends between faces are barely tested. No measured case had a halogen, a precursor or a large ligand, or was on Mo or a silicide.", "A random 162 steps were searched again on PET-MAD alone, about three times as hard and from another seed. In rev-vdW-DF2 its top was over 0.1 eV lower (about 14% of a typical barrier) in 24, and that much higher in 11. Only 10 of the lower ones were converged saddles that lead to the products, and those were at most 0.5 eV lower.", "As a test of the program alone, VASP made r²SCAN+rVV10 single points on the same structures for 1099 steps of smaller fragments without spin. Its barriers differed from our DFT code's by a mean 0.004 eV (0.6% of their mean size), and by at most 0.03."], "outcome": "The top is a saddle that was converged on DFT's forces, with a negative curvature along its mode. DFT relaxations from its two sides gave the structures before and after it. Those could stop at 0.05 eV/Å, so either may be a shelf and no true minimum. The saddle's mode hardly changes the reacting C–O distance, so it's mainly another motion, such as a turn, a slide or an approach to the slab.", "top_above_the_reactants_eV": {"rev-vdW-DF2": 0.63, "r²SCAN+rVV10": 0.78, "optB88-vdW": 0.59, "RPBE": 0.55, "range": "0.23 eV, 36% of their mean size (0.19 eV without RPBE)"}, "reaction_energy_eV": {"rev-vdW-DF2": -1.15, "r²SCAN+rVV10": -1.24, "optB88-vdW": -1.21, "RPBE": -1.27, "range": "0.12 eV, 10% of their mean size (0.09 eV without RPBE)", "signs": "agree"}, "rates": {"about": "By transition-state theory, at kT/h over the highest in free energy of the top and the two sides, with no tunnelling, diffusion or count of equivalent paths. Where two fragments meet, a constant is per site, and is to be multiplied by both coverages. The adsorbate's atoms vibrate harmonically on a rigid slab, with imaginary modes and those under 50 cm⁻¹ raised to that, which understates the entropy of what is loosely bound.", "°C": [200, 300, 400], "forward": {"rev-vdW-DF2_zero_point_change_to_the_top_eV": -0.05, "rev-vdW-DF2_prefactor_over_the_top_at_300_°C_per_s": "2.0e+13", "log10_rate_constant_per_s": {"rev-vdW-DF2": [7.1, 8.2, 9.0], "r²SCAN+rVV10": [5.6, 7.0, 8.0], "optB88-vdW": [7.5, 8.6, 9.3], "RPBE": [8.0, 9.0, 9.7], "range": [2.4, 2.0, 1.7], "range_without_RPBE": [1.9, 1.6, 1.3]}}, "backward": {"rev-vdW-DF2_zero_point_change_to_the_top_eV": 0.01, "rev-vdW-DF2_prefactor_over_the_top_at_300_°C_per_s": "2.7e+12", "log10_rate_constant_per_s": {"rev-vdW-DF2": [-6.6, -3.3, -1.0], "r²SCAN+rVV10": [-9.1, -5.3, -2.7], "optB88-vdW": [-6.9, -3.5, -1.1], "RPBE": [-7.0, -3.6, -1.2], "range": [2.5, 2.0, 1.7], "range_without_RPBE": [2.5, 2.0, 1.7]}}}, "in_rev-vdW-DF2": {"apart": {"COOH*": "O to 1 Si; C to 1 Co and 1 Si", "CO*": "C to 1 Co", "OH*": "O to 1 Co and 1 Si"}, "along_the_path": {"before": {"eV_against_the_top_on_the_structures_mesh": -0.06, "parting_C2–O3_Å": 1.38, "bonded": "C to 1 Co"}, "top": {"eV_against_the_top_on_the_structures_mesh": 0.0, "parting_C2–O3_Å": 1.43, "bonded": "C to 1 Co"}, "after": {"eV_against_the_top_on_the_structures_mesh": -1.87, "parting_C2–O3_Å": 3.24, "bonded": "C to 1 Co; O to 1 Co and 1 Si"}}, "at_the_top": {"bonds_to_the_slab_Å": {"C2–Co(s)": [1.9]}, "own_bonds_Å": {"O1–C2": 1.21, "C2–O3": 1.43, "O3–H4": 0.99}, "bader_charge_e": -0.44, "bader_charges_e": {"O1": -1.14, "C2": 1.2, "O3": -1.06, "H4": 0.56}, "work_function_eV": {"clean": 4.79, "with_it": 4.92}, "d_band_centre_of_the_bonded_atoms_when_clean_eV": -1.05, "largest_move_of_a_slab_atom_Å": 0.11, "wavenumbers_cm-1": "71i 54 75 237 263 450 575 608 821 1158 1685 3479", "structure_Å": "O1 0.00 0.00 2.73; C2 -0.84 -0.22 1.89; O3 -2.21 -0.12 2.27; H4 -2.25 0.23 3.19; Co(s) -0.64 -0.58 0.03"}}, "notes_on_the_results": {"doubts": ["OH* has a moment, but r²SCAN+rVV10 would make the whole slab a magnet. So that method ran without spin, and its energy includes rev-vdW-DF2's change with spin, of -0.00 eV."]}, "run_times": ["a search for a fragment's poses with the learned potential PET-MAD (100 atoms): 650 s on 16 vCPUs (AMD EPYC).", "a search for a step's saddles with the learned potential PET-MAD (100 atoms): 3,286 s on 16 vCPUs (AMD EPYC).", "rev-vdW-DF2 search for a saddle and its ends in our DFT code, with the learned potential PET-MAD choosing the steps, 2 runs (100 atoms): 738 to 871 s each on 16 vCPUs (AMD EPYC).", "rev-vdW-DF2 relaxation of a slab in our DFT code (96 atoms): 26 s on 16 vCPUs (AMD EPYC).", "rev-vdW-DF2 single point on a slab in our DFT code, with a search for lower electronic states, 3 runs (96 to 100 atoms): 18 to 804 s each on 16 vCPUs (AMD EPYC).", "r²SCAN+rVV10 single point on a slab in our DFT code, with a search for lower electronic states, 2 runs (96 to 100 atoms): 173 to 250 s each on 16 vCPUs (AMD EPYC).", "optB88-vdW single point on a slab in our DFT code, with a search for lower electronic states, 2 runs (96 to 100 atoms): 42 to 87 s each on 16 vCPUs (AMD EPYC).", "RPBE single point on a slab in our DFT code, with a search for lower electronic states, 2 runs (96 to 100 atoms): 36 to 64 s each on 16 vCPUs (AMD EPYC).", "searches for saddles and their ends with a learned potential, and not DFT (100 atoms): 9 s on one shared H100.", "rev-vdW-DF2 force constants of an adsorbate by finite differences in our DFT code (100 atoms): 538 s on 16 vCPUs (AMD EPYC)."]}